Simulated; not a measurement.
{"formula": "Cs3KIn2Cl6", "space_group": "C2/m", "property": "spin–orbit splittings at the band edges", "method": {"name": "r²SCAN with spin–orbit coupling", "program": "dft", "known_error": "In our tests on 11 semiconductors with no atom heavier than tellurium, r²SCAN's split-off energies were typically 5% under the measured ones (in Carrier and Wei, arXiv:cond-mat/0403409), while its gaps are usually too narrow, and its spin splittings have had only one test against measurement (Sakano et al., arXiv:1205.3005)."}, "notes": ["The bands, and so the gap, were made self-consistent with spin–orbit coupling, with no atom moved.", "The crystal has an inversion, which with time reversal keeps every level twofold, so no band's spins are split.", "Coordinates of k are in the reciprocal axes of the conventional cell.", "The remaining notes are on the crystal's structure and ground state.", "The gap of a halide in r²SCAN+rVV10 is typically 25 to 35% too narrow, by our tests."], "structure": {"cell": {"a": 8.125, "b": 14.045, "c": 8.021, "beta": 109.63}, "sites": [["Cs", "2a", 0, 0, 0], ["Cs", "4g", 0, 0.3295, 0], ["K", "2d", 0, 0.5, 0.5], ["In", "4h", 0, 0.1657, 0.5], ["Cl", "4i", 0.2485, 0, 0.7266], ["Cl", "8j", 0.2372, 0.336, 0.7207]], "relaxed_in": "r²SCAN+rVV10", "starting_structure": "a calculated one from the Alexandria database"}, "values": {"r²SCAN_gap_without_the_coupling_eV": 3.31, "r²SCAN_gap_with_the_coupling_eV": 3.29, "valence_top_at": "near k = (0.13, 0, −0.25)", "conduction_bottom_at": "zone-boundary point k = (0, 0, 0.5)", "valence_spin_splitting_meV": 0, "valence_spin_splitting_coefficient_α_eV_Å": 0, "conduction_spin_splitting_meV": 0, "conduction_spin_splitting_coefficient_α_eV_Å": 0}, "ground_state": {"method": "r²SCAN+rVV10", "program": "dft", "energy_above_hull_meV_per_atom": 98, "magnetic_order": "none"}, "notes_on_the_results": {"notes": ["Without the coupling, neither edge is a threefold level that lies clear of the other bands, so no split-off energy is given."]}, "run_times": {"this_property": ["r²SCAN single point, 2 runs (12 atoms): 11 s (3×3×3 k-mesh) and 29 s (96 k-points) on 4 vCPUs (Intel Xeon).", "r²SCAN single point with band energies (12 atoms, 3×3×3 k-mesh, bands at 77 k-points): 13 s on 16 vCPUs (Intel Xeon).", "r²SCAN single point with band energies, 2 runs (12 atoms, 3×3×3 k-mesh): 20 s (bands at 17 k-points) and 28 s (bands at 33 k-points) on 4 vCPUs (Intel Xeon).", "r²SCAN+SOC single point with band energies (12 atoms, 3×3×3 k-mesh, with a search for the band edges over many further k-points): 26 s on 16 vCPUs (Intel Xeon).", "Together these used 16 vCPU-minutes."]}}